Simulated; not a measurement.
{"formula": "Dy2PdGe6", "space_group": "Cmce", "property": "Bader charges", "method": {"name": "r²SCAN, with Bader's analysis of the density", "program": "our DFT code", "known_error": "In our tests on ten compounds of lanthanides with 4f in the core, our DFT code's charge on the lanthanide was 0.03 to 0.08 e higher than VASP's, and no other element's differed by more."}, "notes": ["Sites are numbered by element in the order of the structure's list, and are given only where an element's atoms differ by 0.05 e or more.", "A Bader charge is not an oxidation state: in a salt it's usually smaller, and in an alloy it also counts how the atoms share the space.", "Our own script averages the atoms' charges, and gives any maximum of the density on a bond between two like atoms of a non-metal or metalloid to those atoms.", "Electrons between the atoms, as in an electride, count as an atom's unless the density has a maximum there.", "The remaining notes are on the crystal's structure and ground state.", "Dy is calculated as trivalent, with its 4f electrons held in the core, so their moment and levels are left out. Its PAW file is pslibrary's, regenerated with an added f projector that was set by agreement with VASP."], "values": {"mean_charges_e": {"Dy": 1.58, "Pd": -0.82, "Ge": -0.39}, "charges_of_unlike_sites_e": {"Ge1": -0.13, "Ge2": -0.97, "Ge3": -0.8, "Ge4": -0.14, "Ge5": -0.15}, "mean_basin_volumes_Å3": {"Dy": 17.0, "Pd": 19.4, "Ge": 20.6}}, "structure": {"cell": {"a": 8.174, "b": 8.045, "c": 21.551}, "sites": [["Dy", "16g", 0.249, 0.1241, 0.0812], ["Pd", "8f", 0, 0.127, 0.8573], ["Ge", "8f", 0, 0.0939, 0.3066], ["Ge", "8f", 0, 0.1193, 0.5417], ["Ge", "8f", 0, 0.1315, 0.9711], ["Ge", "8f", 0, 0.1536, 0.1925], ["Ge", "16g", 0.2219, 0.1263, 0.6931]], "relaxed_in": "r²SCAN", "starting_structure": "a calculated one from the Materials Project"}, "ground_state": {"method": "r²SCAN", "program": "our DFT code", "energy_above_hull_meV_per_atom": 0, "magnetic_order_without_4f_moments": "none"}, "run_times": {"this_property": ["Our DFT code, r²SCAN single point with Bader charges (36 atoms, 144 k-points): 2.1 min on 16 vCPUs (Intel Xeon)."]}}